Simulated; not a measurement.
{"material": "amorphous SiO₂/largely crystalline HfO₂ with an oxide layer of 75% Ti and 25% Ho", "family": "dipole layers between amorphous silica and largely crystalline hafnia", "design": {"dopant": "Ho", "codopant": "Ti", "share": 75}, "added_cations_1e14_per_cm2": {"Ho": 1.81, "Ti": 5.44}, "method": "Learned potentials made this structure. NEP89 quenched the two films, and PET-MAD relaxed them, and then, with every mass set to 25 u, melted the middle of the stack at 5000 K, held it at 3200 K for 4.5 ps, cooled it to 1400 K in 9 ps and then to 100 K, and relaxed it. r²SCAN in our DFT code at 500 eV (PAW, Γ point, dipole correction) then relaxed it for up to 12 steps, towards 0.12 eV/Å. Atoms tagged 0 stayed where the potentials put them, and those tagged 2 moved as one body. The undoped stacks' and crystalline oxides' values were calculated beforehand in our DFT code, with the same PAW files. A threshold shift is the vacuum step of a blank, which is the same stack with a layer of HfO₂, less this stack's. The learned potential is poor for open 4f shells, so it melted Y in place of Ho, and only the DFT relaxation tells the two apart. There Ho is trivalent, with its 4f electrons held in the core, so their levels are left out of the gap.", "check_against_measurements": "This method missed its check: for six elements, differences between mean shifts were 0.32 V off, where 0.25 was allowed and predicting no change gives 0.44. That supports a large change's direction, and not its size. The other quantities are unchecked. No measured shift was compared for Ho. Measured with Ti alone, in other stacks: about +0.25 V for 1 nm of its oxide (Maeng et al., Applied Physics Letters 96, 082905, 2010).", "limits": "There is no silicon channel, gate metal or fixed charge, and the layer was put at the interface by hand. The potentials have no explicit long-range electrostatics. PET-MAD's energies favour large dipoles more than r²SCAN's do, so it probably exaggerates differences between layers. The slab's free faces can set its gap. The melt's height is fixed by an assumed volume for each oxide, which the added thickness mostly repeats.", "note": "This is one small glass. Its step scatters from glass to glass by 0.6 to 1.2 V, depending on the layer, so only the mean of many is a prediction. A state's shares are as our DFT code divides it among the atoms, and another division would give other shares.", "caution": "Some of these results are doubtful; see the notes after them.", "zero_of_the_shifts": "The blank only adds HfO₂ to HfO₂, which should shift nothing, yet its vacuum step lies 0.26 ± 0.05 V from that of the stack with no layer, for an unknown cause. So the zero of these shifts is unsure by about that much, and those from the blank were mostly more negative than the measured ones. This layer's mean shift is negative from the blank and positive from the stack with no layer, so the calculation doesn't show which way it moves a threshold.", "threshold_shift_of_all_cells_V": {"mean": -0.212, "standard_error": 0.063, "cells": 127, "mean_from_the_stack_with_no_layer": 0.057}, "r2SCAN": {"vacuum_step_hafnia_less_silica_eV": -1.537, "slab_gap_eV": 2.977, "highest_filled_state_shares": {"O": 0.96, "Si": 0.0, "Hf": 0.04, "Ti": 0.0, "Ho": 0.0}, "lowest_empty_state_shares": {"O": 0.21, "Si": 0.0, "Hf": 0.04, "Ti": 0.74, "Ho": 0.01}, "threshold_shift_V": 0.561, "largest_force_left_eV_per_angstrom": 0.08, "dopants": {"Ho": {"effective_coordination_number": 5.13, "oxygen_bond_angstrom": 2.271, "share_of_its_oxygens_on_Si": 0.22, "share_of_its_oxygens_on_Hf": 0.56}, "Ti": {"effective_coordination_number": 4.24, "oxygen_bond_angstrom": 1.868, "share_of_its_oxygens_on_Si": 0.33, "share_of_its_oxygens_on_Hf": 0.54}}, "Si_O_Si_bridges": 42, "oxygens_on_one_Si": 12, "O_O_bonds": 0}, "structure_from_the_learned_potentials": {"cell_angstrom": [10.5, 10.5, 29.0], "elements": "O O O O O O Si O Si Si Si O O O O O Si Si Si O O O O O O Si Si Si O O O Si O O O O Si O O O O Si O O O O Si Si O O Si Si O O Si O O O O O Si Si Si Si O O O Si O O O Si O O Hf O O Hf O Hf O O O Hf O Hf O O O O Hf O Hf Hf Hf Hf O O O O O O Hf O O O Hf O Hf O O O O Hf O O Hf Hf O O O Hf O O Hf O Hf O O O Hf Hf O O O Hf Hf O O O O Hf O O O Ti O O O Ho O O O O O O O O Ti O O Ti O Ho Ti Ti Ti", "tags": "10111001101101000101001001100010000101111001000010001111001111100101010121112212222122111221211121121122211112112222121221122112211122122111222111111111111111111111111", "positions_angstrom": [[8.047, 2.664, 9.771], [5.072, 6.774, 6.439], [6.176, 5.344, 9.289], [7.886, 4.644, 11.561], [0.85, 8.309, 11.904], [7.881, 7.636, 6.102], [1.552, 8.604, 6.444], [4.848, 7.144, 10.052], [4.56, 5.58, 9.557], [4.148, 9.952, 6.277], [7.591, 10.321, 11.309], [0.141, 9.86, 16.168], [2.979, 3.093, 6.346], [7.67, 1.231, 12.089], [3.766, 5.393, 8.169], [9.77, 1.144, 8.534], [4.413, 2.364, 6.578], [3.316, 9.086, 13.885], [8.202, 1.289, 8.938], [1.945, 5.824, 12.322], [1.189, 4.68, 7.928], [5.832, 3.13, 6.27], [0.561, 0.501, 12.177], [2.469, 7.542, 7.309], [9.342, 5.638, 5.381], [0.802, 6.733, 11.557], [4.647, 0.134, 11.642], [9.357, 4.074, 5.827], [6.7, 7.83, 8.293], [0.802, 9.751, 7.308], [1.0, 6.554, 9.946], [0.252, 5.694, 8.789], [4.373, 0.968, 5.73], [9.897, 6.681, 7.789], [2.63, 5.498, 5.846], [7.562, 7.12, 10.8], [3.447, 0.871, 8.731], [6.066, 9.792, 11.56], [0.501, 9.821, 9.861], [3.81, 4.739, 10.672], [9.84, 6.243, 12.115], [7.42, 2.819, 6.55], [1.883, 1.278, 8.548], [4.088, 4.24, 13.21], [0.444, 3.66, 5.74], [4.423, 2.023, 8.166], [1.805, 4.212, 6.471], [0.62, 0.262, 8.547], [4.38, 9.706, 14.944], [3.784, 10.035, 7.869], [9.432, 7.019, 6.248], [6.34, 7.835, 6.716], [3.617, 9.656, 12.42], [9.784, 4.698, 9.69], [6.448, 6.951, 9.631], [1.966, 1.792, 14.16], [8.34, 2.939, 5.141], [7.462, 1.465, 7.483], [3.479, 7.467, 14.069], [3.912, 0.532, 10.253], [2.988, 4.544, 12.044], [8.197, 6.183, 12.006], [1.005, 8.621, 15.535], [3.541, 6.37, 6.894], [8.438, 3.956, 7.226], [7.612, 0.023, 9.693], [2.795, 9.296, 5.572], [8.91, 3.716, 10.649], [5.598, 9.187, 6.152], [8.948, 9.463, 11.64], [0.24, 7.899, 5.705], [0.082, 9.669, 11.42], [7.704, 3.071, 21.84], [2.309, 8.111, 16.485], [7.113, 2.845, 19.843], [9.601, 6.691, 18.16], [7.703, 10.072, 21.841], [3.865, 1.317, 22.338], [9.716, 4.785, 20.191], [1.2, 6.566, 23.433], [7.748, 1.319, 23.798], [10.232, 6.568, 22.039], [10.231, 3.068, 22.041], [4.668, 0.514, 16.329], [2.495, 4.817, 23.809], [1.2, 3.066, 23.433], [1.591, 3.77, 19.327], [0.187, 7.293, 15.146], [8.272, 3.495, 18.322], [7.747, 4.819, 23.796], [6.455, 3.066, 23.427], [3.932, 8.437, 20.22], [9.117, 4.818, 22.325], [5.312, 9.978, 19.784], [7.245, 6.556, 15.455], [10.199, 10.198, 19.602], [0.054, 1.317, 23.853], [6.2, 3.543, 16.841], [2.31, 5.313, 15.859], [5.308, 1.316, 23.859], [8.48, 4.931, 15.776], [6.618, 8.597, 19.459], [1.201, 10.066, 23.433], [0.053, 4.818, 23.855], [2.454, 6.57, 21.851], [9.152, 1.841, 16.65], [10.175, 3.118, 18.989], [5.863, 4.357, 19.654], [5.442, 5.075, 17.886], [10.23, 10.066, 22.042], [4.312, 9.726, 17.999], [9.162, 1.586, 20.141], [4.978, 10.067, 22.046], [6.454, 6.566, 23.426], [2.495, 1.32, 23.81], [5.307, 8.316, 23.858], [8.049, 7.953, 18.313], [9.118, 1.317, 22.326], [6.638, 0.572, 16.445], [2.452, 3.071, 21.85], [7.705, 6.571, 21.84], [0.047, 6.608, 19.816], [5.321, 6.025, 15.549], [2.495, 8.319, 23.807], [3.867, 8.316, 22.336], [9.357, 8.298, 20.199], [8.47, 10.407, 16.156], [5.307, 4.817, 23.858], [7.747, 8.318, 23.795], [0.82, 1.322, 18.807], [2.916, 8.188, 18.54], [2.748, 2.101, 18.914], [0.053, 8.316, 23.855], [4.978, 3.067, 22.046], [1.802, 6.356, 18.89], [6.454, 10.066, 23.428], [9.118, 8.317, 22.325], [4.607, 2.142, 15.125], [3.817, 1.126, 20.193], [3.658, 3.82, 17.998], [4.979, 6.566, 22.044], [3.865, 4.816, 22.337], [2.452, 10.073, 21.851], [2.877, 1.345, 17.081], [10.242, 3.031, 14.225], [8.59, 2.104, 13.382], [7.618, 6.541, 13.478], [8.894, 9.88, 18.168], [7.183, 2.917, 14.323], [0.151, 5.129, 15.135], [3.908, 6.467, 17.662], [4.93, 1.529, 12.453], [6.921, 6.383, 17.593], [9.711, 2.876, 11.805], [1.791, 9.401, 14.327], [6.304, 1.192, 19.399], [2.025, 3.277, 11.801], [0.583, 3.857, 17.079], [3.553, 6.636, 15.678], [7.834, 8.365, 16.197], [1.198, 8.951, 19.19], [2.173, 4.86, 17.813], [8.91, 0.61, 14.328], [0.864, 1.57, 15.941], [5.224, 2.815, 13.685], [7.866, 3.248, 16.355], [0.96, 2.193, 12.786]]}, "structure_after_r2SCAN": {"cell_angstrom": [10.5, 10.5, 29.0], "elements": "O O O O O O Si O Si Si Si O O O O O Si Si Si O O O O O O Si Si Si O O O Si O O O O Si O O O O Si O O O O Si Si O O Si Si O O Si O O O O O Si Si Si Si O O O Si O O O Si O O Hf O O Hf O Hf O O O Hf O Hf O O O O Hf O Hf Hf Hf Hf O O O O O O Hf O O O Hf O Hf O O O O Hf O O Hf Hf O O O Hf O O Hf O Hf O O O Hf Hf O O O Hf Hf O O O O Hf O O O Ti O O O Ho O O O O O O O O Ti O O Ti O Ho Ti Ti Ti", "tags": "10111001101101000101001001100010000101111001000010001111001111100101010121112212222122111221211121121122211112112222121221122112211122122111222111111111111111111111111", "positions_angstrom": [[8.03, 2.675, 9.749], [5.072, 6.774, 6.439], [6.154, 5.349, 9.304], [7.849, 4.65, 11.537], [0.788, 8.304, 11.884], [7.881, 7.636, 6.102], [1.552, 8.604, 6.444], [4.833, 7.165, 10.039], [4.54, 5.599, 9.562], [4.148, 9.952, 6.277], [7.559, 10.347, 11.303], [0.022, 9.947, 16.076], [2.979, 3.093, 6.346], [7.635, 1.28, 12.038], [3.766, 5.393, 8.169], [9.77, 1.144, 8.534], [4.413, 2.364, 6.578], [3.168, 9.142, 13.812], [8.202, 1.289, 8.938], [1.874, 5.813, 12.342], [1.189, 4.68, 7.928], [5.832, 3.13, 6.27], [0.507, 0.524, 12.114], [2.469, 7.542, 7.309], [9.342, 5.638, 5.381], [0.754, 6.729, 11.556], [4.615, 0.162, 11.644], [9.357, 4.074, 5.827], [6.7, 7.83, 8.293], [0.802, 9.751, 7.308], [0.991, 6.543, 9.953], [0.252, 5.694, 8.789], [4.373, 0.968, 5.73], [9.897, 6.681, 7.789], [2.63, 5.498, 5.846], [7.55, 7.139, 10.779], [3.447, 0.871, 8.731], [6.038, 9.823, 11.584], [0.477, 9.8, 9.842], [3.758, 4.785, 10.67], [9.793, 6.235, 12.122], [7.42, 2.819, 6.55], [1.883, 1.278, 8.548], [4.051, 4.308, 13.203], [0.444, 3.66, 5.74], [4.423, 2.023, 8.166], [1.805, 4.212, 6.471], [0.62, 0.262, 8.547], [4.168, 9.812, 14.9], [3.784, 10.035, 7.869], [9.432, 7.019, 6.248], [6.34, 7.835, 6.716], [3.543, 9.686, 12.357], [9.762, 4.711, 9.673], [6.428, 6.957, 9.624], [1.866, 1.743, 14.148], [8.34, 2.939, 5.141], [7.462, 1.465, 7.483], [3.396, 7.534, 13.999], [3.922, 0.568, 10.245], [2.945, 4.567, 12.04], [8.15, 6.191, 11.984], [0.838, 8.685, 15.429], [3.541, 6.37, 6.894], [8.438, 3.956, 7.226], [7.594, 0.028, 9.688], [2.795, 9.296, 5.572], [8.881, 3.736, 10.619], [5.598, 9.187, 6.152], [8.908, 9.482, 11.642], [0.24, 7.899, 5.705], [0.039, 9.67, 11.396], [7.376, 3.212, 21.73], [2.145, 8.192, 16.373], [6.921, 2.915, 19.69], [9.422, 6.834, 18.091], [7.376, 10.213, 21.731], [3.538, 1.458, 22.227], [9.536, 4.94, 20.098], [0.872, 6.707, 23.322], [7.42, 1.46, 23.687], [9.904, 6.709, 21.928], [9.903, 3.209, 21.93], [4.504, 0.603, 16.268], [2.167, 4.958, 23.698], [0.873, 3.207, 23.323], [1.428, 3.906, 19.243], [0.008, 7.353, 15.078], [8.135, 3.614, 18.226], [7.42, 4.959, 23.685], [6.127, 3.206, 23.317], [3.68, 8.559, 20.122], [8.79, 4.958, 22.215], [5.077, 10.094, 19.706], [7.132, 6.628, 15.401], [9.997, 10.315, 19.526], [-0.274, 1.457, 23.743], [6.072, 3.64, 16.754], [2.156, 5.398, 15.772], [4.98, 1.456, 23.748], [8.379, 5.021, 15.698], [6.395, 8.744, 19.34], [0.873, 10.206, 23.323], [-0.274, 4.958, 23.744], [2.126, 6.711, 21.741], [8.983, 1.918, 16.548], [10.006, 3.268, 18.954], [5.715, 4.463, 19.537], [5.281, 5.167, 17.777], [9.902, 10.207, 21.932], [4.099, 9.825, 17.914], [8.892, 1.719, 20.035], [4.651, 10.207, 21.935], [6.126, 6.706, 23.316], [2.167, 1.461, 23.7], [4.979, 8.456, 23.748], [7.85, 8.081, 18.23], [8.79, 1.458, 22.215], [6.477, 0.588, 16.296], [2.125, 3.212, 21.74], [7.377, 6.711, 21.73], [-0.141, 6.783, 19.737], [5.199, 6.09, 15.492], [2.168, 8.46, 23.697], [3.539, 8.457, 22.226], [9.098, 8.44, 20.104], [8.324, 10.476, 16.054], [4.98, 4.957, 23.748], [7.419, 8.459, 23.685], [0.62, 1.45, 18.77], [2.705, 8.296, 18.424], [2.553, 2.23, 18.804], [-0.275, 8.456, 23.745], [4.651, 3.207, 21.935], [1.6, 6.473, 18.773], [6.127, 10.206, 23.317], [8.79, 8.457, 22.215], [4.478, 2.266, 15.113], [3.575, 1.253, 20.1], [3.495, 3.936, 17.91], [4.651, 6.706, 21.934], [3.538, 4.957, 22.227], [2.125, 10.213, 21.741], [2.683, 1.442, 17.005], [10.202, 3.086, 14.19], [8.532, 2.172, 13.332], [7.531, 6.562, 13.429], [8.734, 10.0, 18.058], [7.101, 2.968, 14.269], [0.025, 5.193, 15.052], [3.751, 6.589, 17.58], [4.881, 1.54, 12.48], [6.776, 6.476, 17.521], [9.687, 2.912, 11.777], [1.62, 9.4, 14.184], [6.023, 1.317, 19.2], [2.023, 3.27, 11.805], [0.408, 3.976, 17.016], [3.427, 6.709, 15.602], [7.7, 8.444, 16.102], [0.963, 9.026, 19.109], [2.0, 4.978, 17.725], [8.88, 0.676, 14.245], [0.691, 1.649, 15.888], [5.16, 2.867, 13.675], [7.752, 3.349, 16.286], [0.917, 2.198, 12.756]]}, "notes_on_the_results": {"known_limit": "Where our DFT code holds a lanthanide's 4f shell in the core, it uses pslibrary's PAW files with an added f projector. That projector was set by agreement with VASP, so a repeat in VASP isn't wholly independent. "}, "run_times": ["melt and quench of 2 cells with the learned potential PET-MAD, 64 runs (167 atoms): 1,998 to 6,622 s each on 4 vCPUs (AMD EPYC, Intel Xeon).", "r²SCAN relaxation in our DFT code, 128 runs (167 atoms): 124 to 1,223 s each on 16 vCPUs (AMD EPYC, Intel Xeon).", "HSE06 single point in our DFT code, 4 runs (167 atoms): 518 to 1,206 s each on 16 vCPUs (AMD EPYC, Intel Xeon)."]}